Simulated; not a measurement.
{"formula": "Cu8Se3S3", "space_group": "R-3m", "property": "band gap", "method": {"name": "HSE06, without phonons or spin–orbit coupling", "program": "dft", "known_error": "In our tests HSE06 closed several narrow gaps, of up to 0.3 eV, and an optical one of 0.75 eV. A zero can also be false where the real crystal has a lower symmetry."}, "notes": ["The calculation keeps the crystal's symmetry, so it could miss a gap that needs orbitals or charges to order, or atoms to pair."], "values": {"band_gap_eV": 0.0}, "structure": {"cell": {"a": 6.976, "c": 17.342}, "sites": [["Cu", "6c", 0, 0, 0.2475], ["Cu", "18h", 0.1564, 0.8436, 0.0782], ["Se", "9d", 0.5, 0, 0.5], ["S", "3a", 0, 0, 0], ["S", "6c", 0, 0, 0.3757]], "relaxed_in": "r²SCAN", "starting_structure": "a calculated one from the Alexandria database"}, "ground_state": {"method": "r²SCAN", "program": "dft", "energy_above_hull_meV_per_atom": 75, "band_gap_eV": 0.0, "magnetic_order": "none"}, "run_times": {"this_property": ["HSE06 single point with band energies (14 atoms, 4×4×4 k-mesh, bands at 2 k-points): 66 s on 16 vCPUs (Intel Xeon).", "HSE06 single point (14 atoms, 4×4×4 k-mesh): 62 s on 16 vCPUs (Intel Xeon).", "Together these used 34 vCPU-minutes."]}}